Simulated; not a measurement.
{"formula": "CaTiO3", "space_group": "I4/mcm", "property": "phonon spectrum", "method": {"name": "harmonic phonons by finite displacements in r²SCAN", "program": "Our DFT code for the forces and phonopy 4.13 for the interpolation, with our own scripts for the force constants and sums", "known_error": "In our tests of r²SCAN, 11 of 136 crystals with a measured structure had an imaginary mode, and in 7 crystals whose lowest mode was at 20i to 73i cm⁻¹, VASP's lay within 9 cm⁻¹ of it."}, "notes": ["The force constants are from frozen waves at 10 distinct wavevectors, on a superlattice that is at least 15 Å across.", "The LO–TO splitting is from Born charges and ε∞ found by perturbation theory in our DFT code with r²SCAN.", "The zone's boundary is listed only where a wave doubles the cell.", "The dispersion's lines are in the reciprocal axes of the conventional cell, and run from Γ up to the wave that doubles the primitive cell. A point with * is interpolated, which is least sure for the lowest branches, and can make a real mode imaginary. At ζ = 0 the longitudinal modes have their shift for that direction.", "A negative frequency is an imaginary one.", "Wavevectors q are in the reciprocal axes of the conventional cell.", "The remaining notes are on the crystal's structure and ground state.", "The gap in r²SCAN is typically 20 to 30% too narrow, by our tests."], "caution": "Some of these results are doubtful; see the notes after them.", "values": {"has_imaginary_modes": true, "most_imaginary_frequency_cm-1": -106, "most_imaginary_at": "Γ", "highest_frequency_cm-1": 843, "optical_frequencies_at_gamma_cm-1": [-106, -106, -39, -39, 133, 181, 181, 193, 193, 214, 231, 264, 264, 293, 300, 438, 438, 440, 455, 455, 471, 517, 526, 533, 533, 566, 843], "frequencies_at_zone_boundary_cm-1": {"q = (1/2, 1/2, 0)": [-94, 109, 112, 119, 131, 144, 147, 149, 156, 197, 222, 226, 240, 291, 307, 330, 336, 346, 349, 351, 460, 483, 504, 505, 515, 536, 538, 561, 758, 817], "q = (0, 0, 1)": [89, 89, 121, 121, 122, 122, 129, 147, 189, 189, 240, 265, 265, 284, 297, 297, 301, 316, 361, 361, 478, 478, 493, 496, 522, 522, 535, 563, 790, 797], "q = (1/2, 0, 1/2)": [99, 99, 108, 108, 133, 133, 180, 180, 202, 202, 262, 262, 307, 307, 326, 326, 337, 337, 385, 385, 403, 403, 507, 507, 522, 522, 544, 544, 820, 820]}, "dispersion_cm-1": {"(ζ, 0, 0)": {"ζ = 0": [-106, -106, -39, 0, 0, 0, 133, 175, 181, 193, 193, 214, 231, 261, 264, 293, 300, 415, 438, 440, 455, 455, 471, 477, 517, 526, 533, 566, 785, 843], "ζ = 1/2": [65, 107, 117, 132, 140, 155, 160, 168, 188, 194, 214, 263, 274, 279, 320, 323, 334, 360, 364, 397, 416, 441, 509, 513, 521, 525, 539, 540, 791, 828], "ζ = 1": [89, 89, 121, 121, 122, 122, 129, 147, 189, 189, 240, 265, 265, 284, 297, 297, 301, 316, 361, 361, 478, 478, 493, 496, 522, 522, 535, 563, 790, 797]}, "(ζ, ζ, 0)": {"ζ = 0": [-106, -106, -39, 0, 0, 0, 133, 175, 181, 193, 193, 214, 231, 261, 264, 293, 300, 415, 438, 440, 455, 455, 471, 477, 517, 526, 533, 566, 785, 843], "ζ = 1/8*": [-106, -64, 22, 55, 61, 96, 144, 178, 182, 189, 190, 209, 229, 267, 271, 299, 304, 407, 417, 423, 459, 468, 468, 492, 517, 524, 530, 562, 784, 842], "ζ = 1/4": [-104, 66, 94, 110, 116, 145, 163, 170, 184, 192, 193, 212, 226, 284, 288, 314, 318, 331, 393, 403, 470, 486, 486, 503, 517, 520, 530, 553, 777, 834], "ζ = 1/2": [-94, 109, 112, 119, 131, 144, 147, 149, 156, 197, 222, 226, 240, 291, 307, 330, 336, 346, 349, 351, 460, 483, 504, 505, 515, 536, 538, 561, 758, 817]}, "(0, 0, ζ)": {"ζ = 0": [-106, -106, -39, -39, 0, 0, 0, 181, 181, 193, 193, 214, 226, 264, 264, 293, 300, 438, 438, 440, 455, 455, 471, 487, 517, 526, 533, 533, 814, 843], "ζ = 1/2": [15, 15, 99, 99, 124, 124, 166, 166, 181, 182, 194, 194, 269, 285, 291, 291, 308, 316, 402, 402, 474, 474, 483, 520, 520, 526, 526, 530, 807, 825], "ζ = 1": [89, 89, 121, 121, 122, 122, 129, 147, 189, 189, 240, 265, 265, 284, 297, 297, 301, 316, 361, 361, 478, 478, 493, 496, 522, 522, 535, 563, 790, 797]}}, "density_of_states": {"bin_width_cm-1": 50, "percent_of_modes": [1, 4, 15, 11, 8, 10, 9, 7, 5, 5, 17, 1, 0, 0, 0, 2, 4], "percent_imaginary": 1.4}, "mean_frequency_cm-1": null, "zero_point_energy_meV_per_atom": null, "vibrational_entropy_J_per_K_mol_atoms": null, "isochoric_heat_capacity_J_per_K_mol_atoms": null}, "structure": {"cell": {"a": 5.362, "c": 7.778}, "sites": [["Ca", "4b", 0, 0.5, 0.25], ["Ti", "4c", 0, 0, 0], ["O", "4a", 0, 0, 0.25], ["O", "8h", 0.1914, 0.6914, 0]], "relaxed_in": "r²SCAN", "starting_structure": "a calculated one from the Materials Project"}, "ground_state": {"method": "r²SCAN", "program": "our DFT code", "energy_above_hull_meV_per_atom": 18, "magnetic_order": "none"}, "notes_on_the_results": {"notes": ["There are imaginary modes at 3 of the 10 wavevectors that were calculated. The lowest calculated mode is 106i cm⁻¹ at Γ. It has 90% of its kinetic energy on O and 10% on Ca. O moves furthest. So the crystal would distort at 0 K, unless zero-point motion prevents it. Heat can make such a structure stable, which harmonic phonons can't show.", "The optical frequencies at Γ are without the shift of the longitudinal modes, which takes none above the highest.", "The sums over the modes don't count as values, since they need every mode to be real. With every imaginary mode, which is 1.4% of all, taken as a real one of the same size, the sums over the zone give a mean frequency of 337 cm⁻¹, a zero-point energy of 62.7 meV per atom, and at 298 K an entropy of 20.6 and a heat capacity of 19.6 J/(K·mol of atoms). The lowest gap in the spectrum runs from 566 to 758 cm⁻¹.", "The remaining notes are on the crystal's structure and ground state.", "The crystal lies 18 meV per atom above another structure of this formula, a measured one (COD 1567488) in space group Pnma."]}, "run_times": {"this_property": ["Our DFT code, r²SCAN single point, 26 runs: from 7 s (10 atoms, 128 k-points) to 29 s (20 atoms, 64 k-points) on 4 vCPUs (AMD EPYC), summing to 8.0 min.", "Our DFT code, r²SCAN single point, 30 runs (40 atoms, 32 k-points): 11 to 22 s each on 16 vCPUs (AMD EPYC), summing to 9.1 min.", "Our DFT code, r²SCAN DFPT permittivity and Born charges with their ground state (10 atoms, 5×5×5 k-mesh, further k-points of its own for the field's response): 13 s on 4 vCPUs (AMD EPYC).", "phonopy, phonon spectrum and thermal properties from given force constants (10 atoms): 4 s on 4 vCPUs (Intel Xeon).", "phonopy, phonon density of states from given force constants (10 atoms): 3 s on 4 vCPUs (Intel Xeon).", "phonopy, phonon dispersion from given force constants (10 atoms): 1 s on 4 vCPUs (Intel Xeon).", "Together these used 3.0 vCPU-hours."]}}